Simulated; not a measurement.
{"formula": "Y3ScGa12", "space_group": "P4/mmm", "property": "optical response and colour of a metal", "method": {"name": "r²SCAN", "program": "dft", "known_error": "In our tests on 21 metals, its reflectance near 633 nm missed the measured one by 4 percentage points in the median, but by 19 to 28 in copper, TiN and AuAl₂, and in an earlier test by 38 in VN."}, "notes": ["The spectrum is that of independent particles, without local fields or spin–orbit coupling. The free electrons' damping isn't calculated, but taken as 0.1 eV. The transitions between bands are smeared by 0.1 eV, and their lifetimes, which would smooth peaks and dips, are left out.", "A reflectance is a flat surface's at normal incidence, and the colour is that of its mirror reflection in daylight. They and ε are means over polarisations. The film is free-standing and has that mean ε, and the sunlight is AM1.5G. The sphere is far smaller than the wavelength, and a value for a range is a mean over photon energy.", "The lowest plasmon is taken as the first energy at which ε₁ rises through zero with an ε₂ under 2, or under 5 if that zero is sharp. The strongest peak of energy loss can lie far higher. Over 8 eV ε₁ often grazes zero, so the plasmon can be many eV wide, and another zero could have counted. Its energy hasn't been tested against measurement."], "values": {"unscreened_plasma_energy_of_free_electrons_eV": 6.53, "least_unscreened_plasma_energy_over_polarisations_eV": 6.39, "polarisation_of_plasmon_and_onset": "none, as they are those of the mean ε", "lowest_plasmon_eV": 14.3, "interband_onset_eV": null, "reflectance_percent": {"450 nm": 70, "550 nm": 72, "633 nm": 69, "650 nm": 69}, "permittivity_at_633_nm": {"ε1": -13, "ε2": 35}, "interband_ε2": {"0.5 eV": 60, "0.75 eV": 23, "1 eV": 19, "1.25 eV": 36, "1.5 eV": 43, "2 eV": 34, "3 eV": 13, "5 eV": 7.1}, "plasmonic_quality_−ε1/ε2_at_633_nm": 0.35, "colour_CIELAB": {"L*": 88, "a*": -3, "b*": 1, "C*": 3}, "sunlight_absorbed_by_an_opaque_piece_percent": 29, "daylight_through_a_10_nm_film_percent": 12, "width_of_hyperbolic_range_eV": 0.0, "absorption_of_a_small_sphere_in_water_um2_per_um3": {"400 to 700 nm": 9.8, "700 to 1350 nm": 3.7}, "mean_interband_ε2_from_800_to_2500_nm": 32}, "structure": {"cell": {"a": 4.204, "c": 16.824}, "sites": [["Y", "1a", 0, 0, 0], ["Y", "2g", 0, 0, 0.255], ["Sc", "1b", 0, 0, 0.5], ["Ga", "1c", 0.5, 0.5, 0], ["Ga", "1d", 0.5, 0.5, 0.5], ["Ga", "2h", 0.5, 0.5, 0.2513], ["Ga", "4i", 0, 0.5, 0.1272], ["Ga", "4i", 0, 0.5, 0.3822]], "relaxed_in": "r²SCAN", "starting_structure": "a calculated one from the Alexandria database"}, "ground_state": {"method": "r²SCAN", "program": "dft", "energy_above_hull_meV_per_atom": 44, "magnetic_order": "none"}, "notes_on_the_results": {"notes": ["The free electrons' plasma energy is 6.53 eV (6.6 across c and 6.4 along c). The mean ε₁ first rises through zero at 1.18 eV, but with an ε₂ of 33 that is too damped to count as a plasmon. The lowest zero that is sharp, or has little loss, is the plasmon at 14.30 eV.", "Up to 8 eV, the mean ε₂ of the transitions between bands has a local peak of 43 at 1.5 eV. It is already over 1 at 0.3 eV, the lowest energy that is looked at, so no onset is given. A clear window, in which it stays under 1 just above the plasmon, is looked for only where the plasmon lies under 5 eV.", "The absorption of a small sphere of it in water has no strong, clear peak between 0.5 and 5 eV, but rises to 74 μm² per μm³ by 5 eV. The sphere's plasmon needs ε₁ near −3.5 and a small ε₂.", "From 1.31 eV to 1.36 eV, ε₁ is negative for one polarisation and positive for another. But to count as hyperbolic it has to be larger in size than ε₂ in both, and no such range is 0.05 eV wide. Within that stretch it comes nearest at 1.34 eV, where ε is 1.1 + 43i across c and −1.4 + 43i along c."]}, "run_times": {"this_property": ["r²SCAN single point with independent-particle optics (16 atoms, 200 k-points, 211 bands, k·p interpolation between the k-points): 2.1 min on 4 vCPUs (AMD EPYC)."]}}